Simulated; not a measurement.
{"formula": "Hf6AlN", "space_group": "R-3", "property": "plasma frequency and Fermi velocity", "method": {"name": "r²SCAN", "program": "The DFT code and BoltzTraP2 26.3.1", "known_error": "In our tests on 28 metals, its plasma frequencies missed the measured ones by 13% in the median and were mostly too high, most of all in the magnets Fe and FeSn, at 1.7 and 2.6 times the measured."}, "notes": ["BoltzTraP2 interpolated the bands from 244 irreducible k-points. The sums over the Fermi surface are at 300 K, without spin–orbit coupling. The plasma frequency is Drude's, unscreened. All electrons are taken to have one mean free path λ, which isn't calculated. Correlations that make electrons heavier are left out."], "values": {"plasma_frequency_eV": 2.77, "rms_fermi_velocity_1e5_m_per_s": 2.69, "resistivity_times_mean_free_path_1e-16_ohm_m2": 18.2, "lowest_plasma_frequency_eV": 2.52, "highest_plasma_frequency_eV": 3.21, "resistivity_times_mean_free_path_along_best_axis_1e-16_ohm_m2": 12.8, "resistivity_times_mean_free_path_along_worst_axis_1e-16_ohm_m2": 23.1}, "structure": {"cell": {"a": 8.365, "c": 7.561}, "sites": [["Hf", "18f", 0.0733, 0.2496, 0.6623], ["Al", "3a", 0, 0, 0], ["N", "3b", 0, 0, 0.5]], "relaxed_in": "r²SCAN", "starting_structure": "a calculated one from the Alexandria database"}, "ground_state": {"method": "r²SCAN", "program": "dft", "energy_above_hull_meV_per_atom": 102, "magnetic_order": "none"}, "notes_on_the_results": {"notes": ["The plasma frequency is 2.52 eV in the ab plane and 3.21 along c, with a root mean square of 2.77. On their own k-mesh, these sums have 0.77 states per eV and atom at the Fermi level.", "The resistivity times λ is 23.1 × 10⁻¹⁶ Ω m² in the ab plane and 12.8 along c, with a harmonic mean of 18.2."]}, "run_times": {"this_property": ["r²SCAN single point with band energies (8 atoms, 7×7×7 k-mesh, bands at 96 k-points): 21 s on 4 vCPUs (AMD EPYC).", "r²SCAN single point with band energies, 2 runs (8 atoms, 7×7×7 k-mesh): 11 s (bands at 244 k-points) and 17 s (bands at 320 k-points) on 16 vCPUs (AMD EPYC).", "BoltzTraP2, band interpolation and Boltzmann transport, 2 runs (8 atoms, 5 bands): 5 s (96 irreducible k-points) and 5 s (244 irreducible k-points) on 4 vCPUs (AMD EPYC).", "Together these used 9.5 vCPU-minutes."]}}